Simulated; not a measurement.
{"formula": "C15H17N3O5", "space_group": "P2_1", "property": "spin–orbit splittings at the band edges", "method": {"name": "r²SCAN with spin–orbit coupling", "program": "dft", "known_error": "In our tests on 11 semiconductors with no atom heavier than tellurium, r²SCAN's split-off energies were typically 5% under the measured ones (in Carrier and Wei, arXiv:cond-mat/0403409), while its gaps are usually too narrow, and its spin splittings have had only one test against measurement (Sakano et al., arXiv:1205.3005)."}, "notes": ["The bands, and so the gap, were made self-consistent with spin–orbit coupling, with no atom moved.", "Coordinates of k are in the reciprocal axes of the conventional cell.", "The remaining notes are on the crystal's structure and ground state.", "In a crystal of molecules, the gap in r²SCAN+rVV10 was typically 35 to 45% narrower than by G₀W₀ in our tests."], "caution": "The crystal's structure or ground state is in some doubt; see the notes after the results.", "structure": {"cell": {"a": 8.506, "b": 8.989, "c": 9.906, "beta": 107.92}, "sites": [["C", "2a", -0.0076, 0.0513, 0.2347], ["C", "2a", 0.0301, 0.9441, 0.1478], ["C", "2a", 0.0849, 0.1812, 0.2676], ["C", "2a", 0.1587, 0.9685, 0.0919], ["C", "2a", 0.2139, 0.2059, 0.2115], ["C", "2a", 0.25, 0.0999, 0.1228], ["C", "2a", 0.2624, 0.1344, 0.6623], ["C", "2a", 0.2817, 0.9039, 0.5215], ["C", "2a", 0.3, 0.9669, 0.6678], ["C", "2a", 0.3401, 0.5, 0.5784], ["C", "2a", 0.3556, 0.7522, 0.5237], ["C", "2a", 0.3686, 0.1873, 0.8083], ["C", "2a", 0.3723, 0.1347, 0.0463], ["C", "2a", 0.3963, 0.558, 0.0114], ["C", "2a", 0.4781, 0.5907, 0.167], ["H", "2a", 0.0425, 0.3429, 0.8783], ["H", "2a", 0.1093, 0.5342, 0.7228], ["H", "2a", 0.0564, 0.2631, 0.3371], ["H", "2a", 0.1498, 0.897, 0.463], ["H", "2a", 0.186, 0.8877, 1.0208], ["H", "2a", 0.2207, 0.9065, 0.7186], ["H", "2a", 0.2856, 0.3077, 0.2352], ["H", "2a", 0.2465, 0.4299, 0.6001], ["H", "2a", 0.31, 0.4655, -0.0015], ["H", "2a", 0.3078, 0.1852, 0.5818], ["H", "2a", 0.3506, 0.4759, 0.4739], ["H", "2a", 0.3268, 0.6566, 0.9599], ["H", "2a", 0.3406, 0.978, 0.4646], ["H", "2a", 0.3895, 0.6458, 0.2107], ["H", "2a", 0.399, 0.3057, 0.814], ["H", "2a", 0.4408, 0.2379, 0.0857], ["H", "2a", 0.4593, 0.4839, 0.6589], ["O", "2a", 0.2762, 0.1524, 0.9021], ["O", "2a", 0.2837, 0.6505, 0.5839], ["O", "2a", 0.4651, 0.7225, 0.4736], ["O", "2a", 0.4677, 0.9548, 0.7553], ["O", "2a", 0.5138, 0.5177, 0.9414], ["N", "2a", -0.0022, 0.6167, 0.3105], ["N", "2a", 0.0877, 0.1746, 0.6242], ["N", "2a", 0.0947, 0.5739, 0.263]], "relaxed_in": "r²SCAN+rVV10", "starting_structure": "a measured one from the Crystallography Open Database"}, "values": {"r²SCAN_gap_without_the_coupling_eV": 4.33, "r²SCAN_gap_with_the_coupling_eV": 4.33, "valence_top_at": "near k = (0.13, 0, −0.13)", "conduction_bottom_at": "near k = (0.25, 0, 0.08)", "valence_spin_splitting_meV": 0, "valence_spin_splitting_coefficient_α_eV_Å": "under 0.05", "conduction_spin_splitting_meV": 0, "conduction_spin_splitting_coefficient_α_eV_Å": "under 0.05"}, "ground_state": {"method": "r²SCAN+rVV10", "program": "dft", "energy_above_hull_meV_per_atom": 295, "magnetic_order": "none"}, "notes_on_the_results": {"notes": ["Without the coupling, neither edge is a threefold level that lies clear of the other bands, so no split-off energy is given.", "Spins at the valence edge: the band's two branches lie within 1 meV of each other. Near Γ they have no splitting that is linear in k, or one with a coefficient under 0.05 eV Å.", "Spins at the conduction edge: the band's two branches lie within 1 meV of each other. Near the zone-boundary point k = (0.5, 0, 0) they have no splitting that is linear in k, or one with a coefficient under 0.05 eV Å.", "The remaining notes are on the crystal's structure and ground state.", "The crystal's relaxation moved far from the starting structure.", "Its volume ends 9% smaller and its cell's c ends 10% shorter than in the measured structure from which it began. The calculation leaves out thermal and zero-point expansion."]}, "run_times": {"this_property": ["r²SCAN single point, 2 runs (80 atoms): 20 s (16 k-points) and 49 s (60 k-points) on 16 vCPUs (Intel Xeon).", "r²SCAN single point with band energies, 2 runs (80 atoms, 16 k-points): 20 s (bands at 12 k-points) and 52 s (bands at 59 k-points) on 16 vCPUs (Intel Xeon).", "r²SCAN+SOC single point with band energies (80 atoms, 16 k-points, with a search for the band edges over many further k-points): 5.2 min on 16 vCPUs (Intel Xeon).", "Together these used 2.0 vCPU-hours."]}}